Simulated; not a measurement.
{"formula": "Ba4BiInO8", "space_group": "Cmmm", "property": "relaxed structure and formation energy", "method": {"name": "r²SCAN", "program": "dft", "known_error": "On oxides and halides in our tests, it missed measured formation enthalpies by 0.07 eV per atom and volumes by 1% on average. Its competing phases and elements may have used any of our builds. Put on one zero, their energies agreed within 0.13 meV per atom in nine of ten, but about one magnetic run in fifty ended in another state."}, "notes": ["The values with spin–orbit coupling rest on a further run, with no atom moved. All the others leave it out. In our tests on four compounds of Pb, formation energies lay 0.12 eV per atom below measured enthalpies on average without the coupling, and 0.03 below with it.", "The hull is built from a list of measured and predicted phases of these elements, in the same method. Most of those were relaxed by a learned potential and then loosely by DFT, which in a few left the potential's cell as it was.", "Without spin–orbit coupling, which lowers free atoms of Tl, Pb, Bi and Po, the cohesive energy is too high.", "A label such as Ba1 counts that element's sites, in the structure's order.", "The formation energy is relative to bcc Ba, rhombohedral Bi, tetragonal In and O₂ molecules.", "Our list of phases has no other structure of this formula, so none was compared.", "The gap of an oxide of Zn, Cd, In or tetravalent Sn in r²SCAN is often half the real one."], "caution": "Some of these results are doubtful; see the notes after them.", "values": {"formation_energy_eV_per_atom": -2.369, "energy_above_hull_meV_per_atom": 0, "cohesive_energy_eV_per_atom": 4.91, "band_gap_eV": 1.92, "gap_is_direct": false, "least_direct_gap_eV": 2.03, "density_g_per_cm3": 6.88, "volume_Å3_per_atom": 17.27, "magnetic_order": "none", "formation_energy_with_spin_orbit_eV_per_atom": -2.336, "band_gap_with_spin_orbit_eV": 1.94, "least_direct_gap_with_spin_orbit_eV": 2.05, "dimensions_of_bonding": 3, "is_polar": false, "nearest_neighbours_Å": {"Bi–O": 2.09, "In–O": 2.14, "Ba–O": 2.56}, "neighbours": {"Ba1": "9 O (1 at 2.61, 4 at 2.86 and 4 at 3.02 Å)", "Ba2": "9 O (1 at 2.56, 4 at 2.90 and 4 at 3.02 Å)", "Bi": "6 O (4 at 2.09 and 2 at 2.13 Å) [BiO₆ octahedron]", "In": "6 O (2 at 2.14 and 4 at 2.17 Å) [InO₆ octahedron]", "O1": "1 Bi at 2.13 Å and 5 Ba (1 at 2.61 and 4 at 3.02 Å)", "O2": "1 In at 2.14 Å and 5 Ba (1 at 2.56 and 4 at 3.02 Å)", "O3": "1 Bi at 2.09 Å, 1 In at 2.17 Å (Bi–O–In 179°) and 4 Ba (2 at 2.86 and 2 at 2.90 Å)"}, "shortest_distances_of_other_pairs_Å": {"Ba–Bi": 3.57, "Ba–In": 3.58, "Ba–Ba": 3.85}, "lowest_mixture_of_other_formulas": [{"formula": "Ba2BiInO6", "space_group": "Pn-3", "share_of_atoms": 0.714, "formation_energy_eV_per_atom": -2.137, "structure_is_from": "the Materials Project"}, {"formula": "BaO", "space_group": "Fm-3m", "share_of_atoms": 0.286, "formation_energy_eV_per_atom": -2.759, "structure_is_from": "the Materials Project"}], "energy_above_that_mixture_meV_per_atom": -54}, "structure": {"cell": {"a": 6.022, "b": 13.324, "c": 6.026}, "sites": [["Ba", "4i", 0, 0.3556, 0], ["Ba", "4j", 0, 0.1472, 0.5], ["Bi", "2a", 0, 0, 0], ["In", "2c", 0.5, 0, 0.5], ["O", "4i", 0, 0.1596, 0], ["O", "4j", 0, 0.3395, 0.5], ["O", "8o", 0.2465, 0, 0.2436]], "relaxed_in": "r²SCAN", "before_relaxation": {"source": "a calculated one, made by putting other elements into a structure from the Materials Project or the Crystallography Open Database and relaxing it with the learned potential PET-OMat", "space_group": "Cmmm", "cell": {"a": 6.121, "b": 13.435, "c": 6.132}, "sites": [["Ba", "4i", 0, 0.3561, 0], ["Ba", "4j", 0, 0.1465, 0.5], ["Bi", "2a", 0, 0, 0], ["In", "2c", 0.5, 0, 0.5], ["O", "4i", 0, 0.1609, 0], ["O", "4j", 0, 0.3396, 0.5], ["O", "8o", 0.2466, 0, 0.2442]]}}, "notes_on_the_results": {"notes": ["A learned potential took the relaxation's first steps, and DFT finished it. Its relaxation looked for no distortion of lower symmetry, except any that an order of spins or orbitals brings. A separate calculation of its harmonic phonons, in the same method, gave an imaginary mode. That may mean that the crystal would distort at 0 K. These values are for the structure as given.", "Through its 9 O, Ba1 shares faces with 5 Ba, 2 Bi and 2 In, edges with 4 Ba, and corners with 8 Ba and 1 Bi. Through its 9 O, Ba2 shares faces with 5 Ba, 2 Bi and 2 In, edges with 4 Ba, and corners with 8 Ba and 1 In. Through its 6 O, Bi shares faces with 8 Ba, and corners with 2 Ba and 4 In. Through its 6 O, In shares faces with 8 Ba, and corners with 2 Ba and 4 Bi.", "The relaxed crystal is itself among the listed phases, one built by analogy with a form of Ba₄InSbO₈.", "No moments survive from a start with parallel spins.", "The band gap is indirect, from a point near k = (0.58, 0.03, 0.5) to Γ. The least direct gap lies at Γ. Here k is in the reciprocal axes of the conventional cell."]}, "run_times": {"relaxation_and_ground_state": ["The learned potential PET-MAD, first guess at the structure, which DFT may not use (14 atoms): 11 s on 4 vCPUs (Intel Xeon).", "r²SCAN single point, 3 runs (14 atoms): from 8 s (36 k-points) to 14 s (36 k-points, spin-polarised) on 4 vCPUs (AMD EPYC), summing to 35 s.", "r²SCAN relaxation (14 atoms, 36 k-points, 5 steps): 16 s on 4 vCPUs (AMD EPYC).", "r²SCAN single point with band energies, 4 runs (14 atoms, 36 k-points): from 8 s (bands at 14 k-points) to 18 s (bands at 63 k-points) on 4 vCPUs (AMD EPYC), summing to 46 s.", "r²SCAN+SOC single point with band energies (14 atoms, 36 k-points, bands at 12 k-points): 12 s on 16 vCPUs (AMD EPYC).", "Together these used 10 vCPU-minutes."]}}